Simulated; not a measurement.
{"formula": "SiO2", "space_group": "C222_1", "property": "point defect", "of": {"defect": "Al on Si's site"}, "method": {"name": "HSE06 supercell at one k-point, with the atoms held where r²SCAN left them after a search in PBEsol, and corrected for its size", "program": "VASP 6.6.1, with our DFT code for the band gap and the permittivities, and pydefect 0.10.1 for the correction", "known_error": "Only two deep acceptors' levels were checked, which were 0.06 and 0.13 eV deeper than measured; it binds localised holes less deeply than our study in r²SCAN, by up to 2 eV in the widest gaps."}, "notes": ["Only the nearest neighbours are listed, so longer bonds may be left out.", "The remaining notes are on the crystal's structure and ground state.", "The gap in r²SCAN is typically 20 to 30% too narrow, by our tests."], "caution": "Some of these results are doubtful; see the notes after them.", "values": {"host_band_gap_eV": 7.49, "stable_charges": [0, -1], "further_charges_may_be_stable": true, "transition_levels": [{"charges": "0/-1", "above_valence_band_eV": 1.4, "below_conduction_band_eV": 6.09}]}, "structure": {"cell": {"a": 4.933, "b": 8.82, "c": 8.209}, "sites": [["Si", "8c", 0.0906, 0.1639, 0.4372], ["O", "4a", 0.809, 0, 0], ["O", "4b", 0, 0.1542, 0.25], ["O", "8c", 0.161, 0.2181, 0.9515]], "relaxed_in": "r²SCAN", "starting_structure": "a calculated one from the Materials Project"}, "ground_state": {"method": "r²SCAN", "program": "our DFT code", "energy_above_hull_meV_per_atom": 9, "magnetic_order": "none"}, "notes_on_the_results": {"notes": ["Charges from +1 to −1 were calculated, in a supercell of 48 atoms whose images lie 9.6 Å apart. There, at one mean-value k-point, away from Γ, VASP relaxed ten defect structures with PBEsol, and then, with r²SCAN, the best at each charge that the defect held. A relaxation stops, often at its first step in the second functional, once it is predicted to gain under 4 meV more in the first or 8 meV in the second, and that gain is counted. One that runs out of steps may have up to 50 meV left. The size correction (after Kumagai and Oba) uses a static permittivity of 3.8 to 3.9 by axis. Of two sites it is on the one that is lowest at a charge of −1, by 0.05 eV in PBEsol. Its other charges were started only there, and on another site its levels may differ.", "VASP then ran HSE06 on two of the defect's structures and on the perfect cell, with the atoms held. Those are the states that were stable in r²SCAN or might become so, and the hybrid hasn't tested any other charge. The valence-band top is the perfect cell's highest level, moved by r²SCAN's step from its k-point to the true top, and the gap of 7.5 eV is HSE06's by our DFT code.", "As the Fermi level rises through the gap, the defect's charge goes from 0 to −1. (0/−1) lies 1.40 eV above the valence-band top and 6.09 eV below the conduction-band bottom. No positive state was found to be stable in the gap (but no starting structure put a second hole into the first one's distortion).", "Counting from the valence-band top, the study from r²SCAN's energies, in the same gap, has (0/−1) at 2.74 eV. That study's energy at a charge of 0 isn't plain r²SCAN's, whose self-interaction tends to spread a carrier. The trapped hole's energy is taken from its orbital, as calculated in the same structure without that carrier.", "At a charge of −1, it has 4 O at 1.73 Å, where Si had 4 O at 1.61 Å. At a charge of 0, with one unpaired electron and 70% of the atoms' spin on one O, it has 4 O at 1.69 to 1.85 Å, where Si had 4 O at 1.61 Å.", "With self-interaction taken out, the study in r²SCAN traps a hole 2.74 eV from the valence-band top, at a charge of 0. Methods can differ by half an eV or more on such a carrier, even on one structure.", "At a charge of +1 at least one starting structure didn't settle, or rearranged the whole cell, and is left out.", "HSE06 often makes so wide a gap too narrow, by a few tenths of an eV or, in the widest, by over 2 eV, so levels may lie further from one edge or both than is given, and one just inside the true gap may be missed.", "The remaining notes are on the crystal's structure and ground state.", "The crystal's relaxation began in space group P2_1 with 12 atoms in the primitive cell, and ended within 0.03 Å of the higher symmetry of space group C222_1.", "The crystal lies 9 meV per atom above another structure of this formula, a measured one (COD 9005017) in space group P3_221."]}, "run_times": {"this_property": ["Our DFT code, r²SCAN single point, 2 runs (12 atoms): 14 s (48 k-points) and 34 s (256 k-points) on 4 vCPUs (AMD EPYC).", "Our DFT code, HSE06 single point with band energies (12 atoms, 32 k-points, bands at 1 k-point): 30 s on 16 vCPUs (AMD EPYC).", "Our DFT code, r²SCAN single point with band energies (12 atoms, 108 k-points, bands at 4 k-points): 21 s on 4 vCPUs (AMD EPYC).", "Our DFT code, r²SCAN DFPT Γ-point phonons, permittivity and Born charges with their ground state (12 atoms, 48 k-points, further k-points of its own for the field's response): 19 s on 16 vCPUs (AMD EPYC).", "pydefect, finite-size charge corrections, 20 runs: 2 to 3 s each on 4 vCPUs (AMD EPYC), summing to 44 s.", "Its runs, timed or not, include those on the perfect crystal, and the semilocal search for the defect's structures."]}}